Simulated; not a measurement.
{"formula": "Ta3Nb4Mo", "space_group": "P4/mmm", "property": "electric field gradients and quadrupole couplings", "method": {"name": "r²SCAN", "program": "dft", "known_error": "In our tests on 74 crystals, 83 quadrupole couplings of various elements lay typically 10% from the measured ones, and within 25% four times in five, though small ones can be far off."}, "notes": ["Spin–orbit coupling is left out, which can move the gradients at and beside Ta. In our tests it moved some heavy elements' by next to nothing, and Bi's in Bi₂Se₃ by over half."], "caution": "Some of these results are doubtful; see the notes after them.", "values": {"sites": null}, "structure": {"cell": {"a": 3.274, "c": 13.206}, "sites": [["Ta", "1a", 0, 0, 0], ["Ta", "2g", 0, 0, 0.2517], ["Nb", "2h", 0.5, 0.5, 0.1266], ["Nb", "2h", 0.5, 0.5, 0.3811], ["Mo", "1b", 0, 0, 0.5]], "relaxed_in": "r²SCAN", "starting_structure": "a calculated one from the Alexandria database"}, "ground_state": {"method": "r²SCAN", "program": "dft", "energy_above_hull_meV_per_atom": 33, "magnetic_order": "none"}, "notes_on_the_results": {"notes": ["The gradients are for atoms at rest. Vzz is the tensor's principal value of largest size, in 10²¹ V/m², and η its asymmetry. C_Q is the size of eQVzz/h, for ⁹³Nb, which has spin 9/2 and Q = −320 mb (Stone, IAEA, INDC(NDS)-0833, 2021). A site's number counts its element's sites in the structure's order. None is given as a value, since a gradient at Nb didn't settle.", "At Nb1, Vzz = +1.05 along c and η = 0, so ⁹³Nb has C_Q = 8.13 MHz and its highest NQR line at 1.35 MHz.", "The gradient at Nb2 didn't settle, since its Vzz of about −0.36 changes by 0.14 on a coarser mesh of k-points.", "By Löwdin's projections, Nb1's d orbitals hold 4.43 electrons, and dxy + dx²−y² − (dxz + dyz)/2 − dz² is +0.01, with z along the axis of Vzz. These counts move charge from anions to cations, so they compare only between sites with like neighbours, and to about 0.03 electron. A positive imbalance makes Vzz more positive, but uneven p orbitals, which aren't counted, often outweigh it.", "Vzz at other sites: Ta1 +1.08, Ta2 +2.45, Mo −2.20. Vzz at Ta1 is unsure, since it changes much with the k-points.", "At another element's site that isn't called unsure, a coarser mesh of k-points may change the gradient by up to a quarter, or by 0.04 × 10²¹ V/m² where it is small."]}, "run_times": {"this_property": ["r²SCAN single point with electric field gradients (8 atoms, 2,704 k-points): 11 s on 16 vCPUs (AMD EPYC).", "r²SCAN single point with electric field gradients (8 atoms, 1,350 k-points): 18 s on 4 vCPUs (AMD EPYC).", "r²SCAN single point (8 atoms, 676 k-points): 17 s on 4 vCPUs (AMD EPYC).", "Together these used 5.3 vCPU-minutes."]}}